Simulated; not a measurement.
{"film": "amorphous In–Ga–Zn oxide (In:Ga:Zn = 3:2:1)", "defect": "one H in an oxygen vacancy", "method": "Plane-wave PAW DFT in VASP 6.6.1, with the potentials In_d, Ga_d_GW, Zn, O and H, at 450 eV, in a periodic amorphous cell of about 72 metal atoms, made self-consistent at the one k-point (¼, ¼, ¼). Each run begins with a rough one in PBEsol, which in a charged cell gives a BRMIX warning, as it starts from neutral atoms. Every run is a single point at a structure that r²SCAN relaxed in our DFT code, in a cell that a learned potential had quenched. A defect's structure is a minimum from a search about one site. It needn't be the lowest there, nor its charge the stable one. The cell has one defect for about 100 O, and a uniform background cancels any charge. Its O are matched to the perfect film's by the least movement, which also names any vacant site, and a distance from the defect is from the nearest of that site and its H. r²SCAN and LAK are meta-GGAs, and HSE06 is a screened hybrid. A quadrupole coupling, as NMR sees it, is C_Q = eQV_zz/h, where V_zz is the largest principal value in size of the electric field gradient at the nucleus, with the atoms at rest and no spin. η is that tensor's asymmetry, from 0 to 1, and near 1 the sign of C_Q means little. Q is 2.85783 for ²H, −25.58 for ¹⁷O, 772 for ¹¹⁵In, 107 for ⁷¹Ga and 122 for ⁶⁷Zn, in mb (Pyykkö, Mol. Phys. 116, 1328, 2018), the last good to 8%. The cores are frozen, so their polarisation is left out. The atoms described are any H, any hydroxyl's O, the nearest metal to any H on metal and, where electrons are trapped, the nearby metal or pair of metals whose spheres gain most s electrons in r²SCAN. Beside an H, those must also match the metals that hold the electrons in our DFT code. If that leaves no O or no metal, the most changed one is added, which is that within 4 Å whose 1s level the defect moves most, up or down. In, Ga and Zn count as bonded to O within 2.65, 2.35 and 2.5 Å, and to H within 2.45, 2.2 and 2.25, and H to O within 1.3.", "film's_making": "The film is modelled by 8 cubic, periodic and stoichiometric cells of 174 atoms, with no surface and no hydrogen of their own. A learned potential cooled each from a melt, at 10 K/ps from 1,900 to 700 K, at no pressure. r²SCAN relaxed the cells to zero pressure, though a cube keeps a shear stress of about 1 GPa, and aged them: it put a vacancy (neutral, and +2) or a proton at each O, or a hydride beside each metal atom, relaxed, undid that and relaxed again, and kept any form that was over 0.04 eV lower with no O–O or metal–metal bond. A wider search can still find lower ones. A sputtered or ALD film isn't made so, and its structure may differ.", "known_errors": "Against PySCF's r²SCAN with all electrons in 11 small molecules, the gradients at In, Ga and Zn were on average 10 to 12% too small with the usual potentials, and 2 to 4% with semicore ones, which free the next s and p shells. With either they were about 4% too small at O, and 3% too large at H. In four cells of amorphous InGaZnO₄, semicore potentials raised In's by 10%, Ga's by 9% and Zn's by 4%. No value here is corrected for that. In five defects' cells with the usual potentials, a cutoff of 600 eV or four k-points moved an element's in r²SCAN by under 1% on average. No larger cell was tried, and no second code has repeated a film.", "lab_check": "Against seven measured couplings of Zn, Ga and O in crystalline oxides and hydroxides, r²SCAN's median miss was 20%, which misses our bar of 15%, LAK's 20% and HSE06's 18%. r²SCAN's were 20 to 26% too small at three Ga, 43% at the one Zn, and up to 17% too large at three O. With semicore potentials, which we tried afterwards, its median miss was 18%. We found none at In or H, or in a film.", "series": "Quadrupole couplings: single H atoms in oxygen vacancies in amorphous In–Ga–Zn oxide (In:Ga:Zn = 3:2:1)", "cell": {"name": "cell 6, site 108", "atoms_with_no_defect": "In36 Ga24 Zn12 O102", "side_Å": 13.09, "film's_density_g/cm³": 6.15}, "charge": "−1", "hydrogen_is": "H on metal", "metals_about_the_vacant_site_in_the_perfect_film": "InGa2", "atoms_within_4_Å_of_the_defect_or_described_below,_by_their_numbers_in_this_cell,_xyz_in_Å": "the vacant site: -0.16 -0.28 0.30; H 173: 0.00 0.00 0.00; Ga 41: 0.18 1.50 0.41; In 17: -0.20 -0.72 -2.01; O 139: -1.63 -0.88 2.03; O 113: 0.75 -2.30 -1.00; O 122: -1.98 0.40 -1.71; O 76: 1.94 2.01 0.34; Ga 58: 0.03 -1.53 2.84; O 128: -0.38 2.64 -1.00; O 72: -0.50 1.98 2.04; O 109: 1.49 0.51 -2.43; O 147: 1.81 -0.90 2.47; In 34: -2.49 1.21 2.29; Ga 49: -3.45 -0.21 -0.77; Zn 61: -0.04 -3.74 0.04; O 170: 0.60 -3.22 2.07; Ga 55: -1.94 2.30 -1.89; In 23: 3.05 1.35 -1.38; O 168: -3.43 -2.06 -0.40; O 93: -3.84 0.65 0.79; In 24: -3.04 -2.40 1.88; Ga 36: 2.44 -2.60 -1.81; In 2: -1.11 -0.64 5.11", "about_this_form": ["A wider search in r²SCAN has since found a lower form at this site and charge.", "In r²SCAN this form's highest filled level lies over the conduction edge or within 0.3 eV of it, so in a larger cell the band may take its electrons.", "Its H is bonded as at charge +1, and metals nearby trap the two further electrons. Except in Ga-rich films with no In, such forms nearly always lie over their site's form at +1 in HSE06, even with the Fermi level at the conduction edge."], "nuclei": [{"nucleus": "²H of atom 173", "is": "an H on metal", "neighbours_(and_how_many_O_each_metal_has)": "Ga at 1.57 Å (3 O), In at 2.15 Å (5 O); nearest O at 2.62 and 2.65 Å", "C_Q_MHz": {"r²SCAN": 0.078, "LAK": 0.082, "HSE06": 0.079}, "η": {"r²SCAN": 0.19, "LAK": 0.19, "HSE06": 0.2}}, {"nucleus": "¹⁷O of atom 93", "is": "the most changed O within 4 Å", "neighbours_(and_how_many_O_each_metal_has)": "Ga at 1.82 Å (4 O), Zn at 1.95 Å (4 O), In at 2.10 Å (6 O)", "from_the_defect_Å": 3.83, "in_the_perfect_film": "Ga at 1.84 Å (4 O), Zn at 1.98 Å (4 O), In at 2.07 Å (5 O)", "moved_from_there_Å": 0.58, "in_the_perfect_film_in_r²SCAN": {"C_Q_MHz": 3.79, "η": 0.84}, "C_Q_MHz": {"r²SCAN": 4.48, "LAK": 4.29, "HSE06": 4.65}, "η": {"r²SCAN": 0.51, "LAK": 0.48, "HSE06": 0.54}}, {"nucleus": "⁷¹Ga of atom 41", "is": "the nearest metal to an H on metal", "neighbours": "O at 1.82, 1.83 and 1.90 Å; H at 1.57 Å; nearest metal In at 3.19 Å", "from_the_defect_Å": 1.57, "in_the_perfect_film": "O at 1.82, 1.82, 1.85 and 1.87 Å; nearest metal Ga at 3.15 Å", "moved_from_there_Å": 0.1, "in_the_perfect_film_in_r²SCAN": {"C_Q_MHz": 10.3, "η": 0.95}, "C_Q_MHz": {"r²SCAN": 16.9, "LAK": 17.0, "HSE06": 17.5}, "η": {"r²SCAN": 0.62, "LAK": 0.61, "HSE06": 0.6}}, {"nucleus": "⁷¹Ga of atom 58", "is": "a metal with a share of the trapped electrons", "neighbours": "O at 1.92, 1.94 and 1.96 Å; nearest metal In at 2.70 Å", "from_the_defect_Å": 2.84, "in_the_perfect_film": "O at 1.85, 1.85, 1.88 and 1.91 Å; nearest metal In at 3.03 Å", "moved_from_there_Å": 1.05, "s_electrons_gained_in_r²SCAN": 0.13, "in_the_perfect_film_in_r²SCAN": {"C_Q_MHz": 18.7, "η": 0.63}, "C_Q_MHz": {"r²SCAN": -18.7, "LAK": -19.3, "HSE06": -19.5}, "η": {"r²SCAN": 0.88, "LAK": 0.86, "HSE06": 0.88}}, {"nucleus": "¹¹⁵In of atom 2", "is": "a metal with a share of the trapped electrons", "neighbours": "O at 2.17, 2.18, 2.23, 2.25 and 2.27 Å; nearest metal Ga at 2.70 Å", "from_the_defect_Å": 4.92, "in_the_perfect_film": "O at 2.14, 2.15, 2.17, 2.20, 2.26 and 2.28 Å; nearest metal Ga at 3.23 Å", "moved_from_there_Å": 0.25, "s_electrons_gained_in_r²SCAN": 0.09, "in_the_perfect_film_in_r²SCAN": {"C_Q_MHz": 160, "η": 0.69}, "C_Q_MHz": {"r²SCAN": 129, "LAK": 136, "HSE06": 145}, "η": {"r²SCAN": 0.77, "LAK": 0.86, "HSE06": 0.85}}], "other_atoms_within_4_Å": {"columns": "the atom (and its neighbours), its distance from the defect in Å, C_Q in MHz in the perfect film in r²SCAN, the same here in r²SCAN, LAK and HSE06, and η here in r²SCAN", "rows": ["In 17 (5 O and 1 H, was 5 O) 2.15 -187 229 228 241 0.41", "O 139 (In2Ga) 2.35 5.15 5.87 5.53 6.30 0.42", "O 113 (InGaZn) 2.57 6.15 6.42 6.09 6.61 0.11", "O 122 (InGa2) 2.65 5.07 5.45 5.05 5.69 0.14", "O 76 (In2Ga) 2.81 4.76 4.48 4.15 4.71 0.45", "O 128 (InGa2) 2.85 5.71 5.67 5.28 5.90 0.10", "O 72 (In2Ga) 2.87 5.60 5.65 5.26 5.96 0.50", "O 109 (In2Ga) 2.89 5.86 5.78 5.36 6.02 0.17", "O 147 (InGa2) 2.99 -5.12 -4.66 -4.36 -4.79 0.84", "In 34 (6 O, was 5 O) 3.41 -213 -239 -237 -249 0.46", "Ga 49 (4 O) 3.45 -12.5 -9.5 -9.6 -9.9 0.85", "Zn 61 (4 O, was 5 O) 3.47 30.7 -26.5 -27.0 -27.6 0.77", "O 170 (In2GaZn) 3.51 2.51 2.42 2.17 2.60 0.82", "Ga 55 (4 O) 3.55 16.4 17.7 17.8 18.3 0.48", "In 23 (5 O) 3.61 166 190 188 198 0.75", "O 168 (In2Ga) 3.79 4.12 4.17 3.94 4.35 0.16", "In 24 (5 O) 3.91 -170 240 240 254 0.26", "Ga 36 (5 O) 4.00 -13.2 13.0 13.3 13.6 0.80"]}, "run_times": ["r²SCAN ground state, with core levels and field gradients, in VASP, 2 runs (174 atoms): 574 to 757 s each on 16 vCPUs (AMD EPYC, Intel Xeon).", "LAK ground state, with core levels and field gradients, in VASP (174 atoms): 560 s on 16 vCPUs (AMD EPYC).", "HSE06 ground state, with core levels and field gradients, in VASP (174 atoms): 4,290 s on 16 vCPUs (AMD EPYC)."]}